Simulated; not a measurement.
{"formula": "TiTe2", "space_group": "P6_3mc", "property": "Bader charges", "method": {"name": "r²SCAN+rVV10, with Bader's analysis of the density", "program": "our DFT code", "known_error": "In our tests on over 100 crystals, our DFT code's and VASP's mean charges of an element differed by 0.01 e in the median, and by about 0.3 e at most, in perchlorates, where our DFT code's match a calculation with all the electrons."}, "notes": ["A Bader charge is not an oxidation state: in a salt it's usually smaller, and in an alloy it also counts how the atoms share the space.", "Our own script averages the atoms' charges, and gives any maximum of the density on a bond between two like atoms of a non-metal or metalloid to those atoms.", "Electrons between the atoms, as in an electride, count as an atom's unless the density has a maximum there.", "The values leave out spin–orbit coupling."], "caution": "The crystal's structure or ground state is in some doubt; see the notes after the results.", "values": {"mean_charges_e": {"Ti": 1.48, "Te": -0.74}, "mean_basin_volumes_Å3": {"Ti": 10.9, "Te": 36.3}}, "structure": {"cell": {"a": 3.771, "c": 13.56}, "sites": [["Ti", "2b", "1/3", "2/3", 0], ["Te", "2a", 0, 0, 0.1264], ["Te", "2b", "1/3", "2/3", 0.3745]], "relaxed_in": "r²SCAN+rVV10", "starting_structure": "a calculated one from the Open Quantum Materials Database"}, "ground_state": {"method": "r²SCAN+rVV10", "program": "our DFT code", "energy_above_hull_meV_per_atom": 7, "magnetic_order": "none"}, "notes_on_the_results": {"notes": ["The remaining notes are on the crystal's structure and ground state.", "The crystal's relaxation began in space group Cmc2_1 with 6 atoms in the primitive cell, and ended within 0.03 Å of the higher symmetry of space group P6_3mc.", "The crystal lies 7 meV per atom above another structure of this formula, in space group P-3m1."]}, "run_times": {"this_property": ["Our DFT code, r²SCAN+rVV10 single point with Bader charges (6 atoms, 676 k-points): 27 s on 4 vCPUs (AMD EPYC)."]}}